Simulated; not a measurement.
{"material": "Ir(001) on WSi₂(101) (molybdenum disilicide structure)", "family": "metal films on ceramics with which they would react", "design": {"metal": "Ir(001)", "substrate": "WSi2(101)"}, "interface": "Ir(001) on WSi₂(101) (molybdenum disilicide structure)", "metal_structure": "fcc", "model": "A clean film on a clean face, at 0 K. It is strained to a common cell with at least six of its atoms to a layer, and never to a smaller one or a multiple of that, even where the two lattices match, so it usually meets the face at many different sites. The work of adhesion is the work to part them, or twice the metal's surface energy if that is less. The contact angle follows from it by the Young–Dupré equation.", "method": "r²SCAN+rVV10 with PAW at 450 eV, in the DFT code. The learned potential PET-MAD searched for the face's reconstruction and the film's placing, and DFT relaxed the lowest that it found, with the ceramic's lower half held and the film's outer layers rigid. There is no dipole correction. Each material's crystal and surface energy, and an insulator's band edges, were calculated once beforehand, and aren't among this design's timed runs.", "check_against_measurements": {"summary": "This method failed its check. On 45 pairs that would react, changes in the work of adhesion were 1.3 J/m² from those of liquid drops, mostly read at second hand, where 0.45 was allowed and predicting none gives 0.94. Under half of the large changes had the right sign. The drops' works were divided by 0.78, for temperature. A real drop lies on the products of its reaction, while this film lies on the unreacted crystal. The angle was not scored, and the height and any barrier are unchecked.", "properties": {}}, "caution": "Some of these results are doubtful; see the notes after them.", "work_of_adhesion_J_per_m2": 5.07, "work_to_part_J_per_m2": 5.07, "work_to_part_before_sides_relax_J_per_m2": 5.55, "work_to_part_by_PET_MAD_J_per_m2": 4.56, "given_back_as_sides_relax_J_per_m2": {"film": 0.29, "ceramic": 0.19}, "contact_angle_degrees": 65, "metal_surface_energy_J_per_m2": 3.55, "ceramic_surface_energy_mean_of_both_faces_J_per_m2": 2.57, "first_layer_above_highest_ceramic_atom_angstrom": 1.73, "first_layer_to_nearest_ceramic_atom": {"Ir–Si": {"least_angstrom": 2.24, "mean_angstrom": 2.36, "film_atoms": 15, "film_atoms_near_the_least": 15, "near_means_within_angstrom": 0.35}, "Ir–W": {"least_angstrom": 2.83, "mean_angstrom": 2.96, "film_atoms": 15, "film_atoms_near_the_least": 15, "near_means_within_angstrom": 0.35}}, "in_the_top_angstrom_of_a_cell_of_the_bare_face": "1 Si and 1 W", "area_angstrom2": 108.1, "film_principal_strains": [0.0363, -0.0542], "angle_as_laid_between_film_shortest_in_plane_bond_and_face_shortest_repeat_degrees": 0.0, "k_mesh": [3, 2, 1], "crystals": ["WSi₂ is indexed in I4/mmm, with a = 3.205 Å, c = 7.796 Å, as DFT relaxed it. It started from the Crystallography Open Database's entry 1532195, which PET-MAD relaxed first."], "structure_relaxed_by_PET_MAD": {"cell_angstrom": [[-7.878, 2.996, 0.0], [-4.558, -11.984, 0.0], [0.0, 0.0, 26.348]], "elements": ["Si", "Si", "Si", "Si", "Si", "Si", "Si", "Si", "W", "W", "W", "W", "W", "W", "W", "W", "Si", "Si", "Si", "Si", "Si", "Si", "Si", "Si", "Si", "Si", "Si", "Si", "Si", "Si", "Si", "Si", "W", "W", "W", "W", "W", "W", "W", "W", "Si", "Si", "Si", "Si", "Si", "Si", "Si", "Si", "Si", "Si", "Si", "Si", "Si", "Si", "Si", "Si", "W", "W", "W", "W", "W", "W", "W", "W", "Si", "Si", "Si", "Si", "Si", "Si", "Si", "Si", "Ir", "Ir", "Ir", "Ir", "Ir", "Ir", "Ir", "Ir", "Ir", "Ir", "Ir", "Ir", "Ir", "Ir", "Ir", "Ir", "Ir", "Ir", "Ir", "Ir", "Ir", "Ir", "Ir", "Ir", "Ir", "Ir", "Ir", "Ir", "Ir", "Ir", "Ir", "Ir", "Ir", "Ir", "Ir", "Ir", "Ir", "Ir", "Ir", "Ir", "Ir", "Ir", "Ir", "Ir", "Ir", "Ir", "Ir", "Ir", "Ir", "Ir", "Ir", "Ir", "Ir", "Ir", "Ir", "Ir", "Ir", "Ir", "Ir", "Ir"], "positions_angstrom": [[-6.684, -7.746, 5.5], [-11.192, -7.746, 5.5], [-5.544, -4.75, 5.5], [-10.053, -4.75, 5.5], [-4.405, -1.754, 5.5], [-8.914, -1.754, 5.5], [-7.823, -10.742, 5.5], [-7.774, 1.242, 5.5], [-4.464, -6.877, 6.45], [-8.973, -6.877, 6.45], [-3.324, -3.881, 6.45], [-7.833, -3.881, 6.45], [-2.185, -0.885, 6.45], [-6.694, -0.885, 6.45], [-5.603, -9.873, 6.45], [-5.554, 2.111, 6.45], [-6.75, -6.007, 7.328], [-11.259, -6.007, 7.328], [-5.611, -3.011, 7.328], [-10.12, -3.011, 7.328], [-4.471, -0.015, 7.328], [-8.98, -0.015, 7.328], [-7.89, -9.003, 7.328], [-7.841, 2.981, 7.328], [-5.631, -8.147, 8.339], [-10.14, -8.147, 8.339], [-4.492, -5.151, 8.339], [-9.001, -5.151, 8.339], [-3.353, -2.155, 8.339], [-7.862, -2.155, 8.339], [-2.213, 0.842, 8.339], [-6.722, 0.842, 8.339], [-3.37, -7.292, 9.342], [-7.878, -7.292, 9.342], [-2.23, -4.296, 9.342], [-6.739, -4.296, 9.342], [-1.091, -1.3, 9.342], [-5.6, -1.3, 9.342], [-4.509, -10.288, 9.342], [-4.46, 1.696, 9.342], [-5.646, -6.427, 10.381], [-10.133, -6.433, 10.339], [-4.492, -3.426, 10.36], [-8.995, -3.44, 10.338], [-3.368, -0.435, 10.344], [-7.851, -0.44, 10.305], [-6.778, -9.436, 10.359], [-6.715, 2.549, 10.305], [-4.515, -8.613, 11.33], [-9.011, -8.614, 11.313], [-3.348, -5.544, 11.331], [-7.847, -5.589, 11.352], [-2.227, -2.552, 11.261], [-6.705, -2.556, 11.313], [-1.108, 0.391, 11.261], [-5.595, 0.413, 11.316], [-6.804, -7.782, 12.368], [-11.312, -7.767, 12.246], [-5.609, -4.646, 12.367], [-10.145, -4.715, 12.247], [-4.473, -1.688, 12.283], [-8.989, -1.66, 12.246], [-3.36, 1.237, 12.283], [-7.876, 1.28, 12.223], [-4.596, -6.828, 13.07], [-9.136, -6.93, 13.152], [-3.223, -3.691, 13.21], [-7.916, -3.731, 13.151], [-2.154, -0.896, 13.196], [-6.8, -0.821, 13.158], [-5.654, -10.079, 13.211], [-5.675, 2.137, 13.158], [-18.655, -15.195, 14.712], [-16.478, -13.632, 15.113], [-15.508, -11.035, 15.013], [-14.51, -8.415, 15.013], [-18.066, -17.811, 15.112], [-15.779, -16.287, 14.874], [-13.785, -14.514, 15.03], [-12.911, -11.987, 14.816], [-11.936, -9.428, 14.816], [-15.468, -18.943, 15.032], [-21.24, -14.214, 14.767], [-19.007, -12.548, 15.087], [-17.987, -10.033, 15.073], [-17.028, -7.514, 15.072], [-20.674, -16.939, 15.085], [-19.038, -16.396, 17.119], [-18.142, -14.042, 17.117], [-17.199, -11.659, 17.023], [-16.277, -9.24, 17.019], [-15.358, -6.819, 17.022], [-16.381, -17.429, 17.108], [-15.472, -15.035, 17.108], [-14.567, -12.646, 16.939], [-13.632, -10.247, 16.894], [-12.734, -7.832, 16.937], [-13.764, -18.423, 17.101], [-12.855, -16.031, 17.1], [-11.967, -13.632, 16.915], [-11.036, -11.233, 16.915], [-10.134, -8.822, 16.917], [-17.252, -15.727, 18.931], [-16.34, -13.33, 18.931], [-15.429, -10.933, 18.931], [-14.518, -8.536, 18.931], [-18.164, -18.124, 18.931], [-14.626, -16.726, 18.931], [-13.714, -14.329, 18.931], [-12.803, -11.932, 18.931], [-11.891, -9.535, 18.931], [-15.537, -19.123, 18.931], [-19.878, -14.728, 18.931], [-18.967, -12.332, 18.931], [-18.055, -9.935, 18.931], [-17.144, -7.538, 18.931], [-20.79, -17.125, 18.931], [-19.021, -16.426, 20.848], [-18.109, -14.029, 20.848], [-17.198, -11.632, 20.848], [-16.286, -9.236, 20.848], [-15.375, -6.839, 20.848], [-16.395, -17.425, 20.848], [-15.483, -15.028, 20.848], [-14.572, -12.631, 20.848], [-13.66, -10.234, 20.848], [-12.749, -7.837, 20.848], [-13.768, -18.424, 20.848], [-12.857, -16.027, 20.848], [-11.946, -13.63, 20.848], [-11.034, -11.233, 20.848], [-10.122, -8.836, 20.848]]}, "structure_relaxed_by_DFT": {"cell_angstrom": [[-7.878, 2.996, 0.0], [-4.558, -11.984, 0.0], [0.0, 0.0, 26.348]], "elements": ["Si", "Si", "Si", "Si", "Si", "Si", "Si", "Si", "W", "W", "W", "W", "W", "W", "W", "W", "Si", "Si", "Si", "Si", "Si", "Si", "Si", "Si", "Si", "Si", "Si", "Si", "Si", "Si", "Si", "Si", "W", "W", "W", "W", "W", "W", "W", "W", "Si", "Si", "Si", "Si", "Si", "Si", "Si", "Si", "Si", "Si", "Si", "Si", "Si", "Si", "Si", "Si", "W", "W", "W", "W", "W", "W", "W", "W", "Si", "Si", "Si", "Si", "Si", "Si", "Si", "Si", "Ir", "Ir", "Ir", "Ir", "Ir", "Ir", "Ir", "Ir", "Ir", "Ir", "Ir", "Ir", "Ir", "Ir", "Ir", "Ir", "Ir", "Ir", "Ir", "Ir", "Ir", "Ir", "Ir", "Ir", "Ir", "Ir", "Ir", "Ir", "Ir", "Ir", "Ir", "Ir", "Ir", "Ir", "Ir", "Ir", "Ir", "Ir", "Ir", "Ir", "Ir", "Ir", "Ir", "Ir", "Ir", "Ir", "Ir", "Ir", "Ir", "Ir", "Ir", "Ir", "Ir", "Ir", "Ir", "Ir", "Ir", "Ir", "Ir", "Ir"], "positions_angstrom": [[-6.684, -7.746, 5.5], [-11.192, -7.746, 5.5], [-5.544, -4.75, 5.5], [-10.053, -4.75, 5.5], [-4.405, -1.754, 5.5], [-8.914, -1.754, 5.5], [-7.823, -10.742, 5.5], [-7.774, 1.242, 5.5], [-4.464, -6.877, 6.45], [-8.973, -6.877, 6.45], [-3.324, -3.881, 6.45], [-7.833, -3.881, 6.45], [-2.185, -0.885, 6.45], [-6.694, -0.885, 6.45], [-5.603, -9.873, 6.45], [-5.554, 2.111, 6.45], [-6.75, -6.007, 7.328], [-11.259, -6.007, 7.328], [-5.611, -3.011, 7.328], [-10.12, -3.011, 7.328], [-4.471, -0.015, 7.328], [-8.98, -0.015, 7.328], [-7.89, -9.003, 7.328], [-7.841, 2.981, 7.328], [-5.631, -8.147, 8.339], [-10.14, -8.147, 8.339], [-4.492, -5.151, 8.339], [-9.001, -5.151, 8.339], [-3.353, -2.155, 8.339], [-7.862, -2.155, 8.339], [-2.213, 0.842, 8.339], [-6.722, 0.842, 8.339], [-3.37, -7.292, 9.342], [-7.878, -7.292, 9.342], [-2.23, -4.296, 9.342], [-6.739, -4.296, 9.342], [-1.091, -1.3, 9.342], [-5.6, -1.3, 9.342], [-4.509, -10.288, 9.342], [-4.46, 1.696, 9.342], [-5.656, -6.423, 10.367], [-10.128, -6.433, 10.324], [-4.491, -3.419, 10.355], [-8.991, -3.443, 10.324], [-3.368, -0.434, 10.348], [-7.841, -0.44, 10.276], [-6.781, -9.442, 10.355], [-6.707, 2.543, 10.276], [-4.527, -8.616, 11.311], [-9.022, -8.622, 11.319], [-3.355, -5.534, 11.31], [-7.858, -5.586, 11.364], [-2.23, -2.546, 11.245], [-6.711, -2.543, 11.319], [-1.114, 0.388, 11.245], [-5.596, 0.413, 11.34], [-6.837, -7.79, 12.389], [-11.326, -7.771, 12.204], [-5.63, -4.616, 12.388], [-10.179, -4.703, 12.237], [-4.482, -1.686, 12.316], [-8.998, -1.649, 12.204], [-3.369, 1.241, 12.316], [-7.876, 1.28, 12.199], [-4.604, -6.823, 13.009], [-9.176, -6.946, 13.15], [-3.199, -3.701, 13.198], [-7.94, -3.694, 13.15], [-2.128, -0.906, 13.184], [-6.818, -0.825, 13.15], [-5.629, -10.09, 13.198], [-5.686, 2.15, 13.151], [-18.645, -15.202, 14.652], [-16.489, -13.646, 15.074], [-15.525, -11.03, 14.981], [-14.528, -8.409, 14.981], [-18.068, -17.798, 15.075], [-15.816, -16.279, 14.82], [-13.806, -14.508, 15.006], [-12.946, -11.97, 14.763], [-11.976, -9.421, 14.764], [-15.49, -18.937, 15.006], [-21.27, -14.204, 14.714], [-18.969, -12.557, 15.038], [-17.96, -10.031, 15.023], [-17.012, -7.537, 15.024], [-20.645, -16.964, 15.037], [-19.045, -16.398, 17.062], [-18.149, -14.043, 17.063], [-17.217, -11.66, 16.971], [-16.298, -9.236, 16.978], [-15.374, -6.814, 16.972], [-16.377, -17.442, 17.065], [-15.462, -15.036, 17.065], [-14.558, -12.658, 16.888], [-13.625, -10.252, 16.858], [-12.723, -7.835, 16.889], [-13.768, -18.428, 17.051], [-12.857, -16.032, 17.051], [-11.972, -13.64, 16.832], [-11.021, -11.243, 16.864], [-10.139, -8.819, 16.833], [-17.254, -15.731, 18.877], [-16.343, -13.334, 18.877], [-15.431, -10.937, 18.877], [-14.52, -8.54, 18.877], [-18.166, -18.128, 18.877], [-14.628, -16.73, 18.877], [-13.716, -14.333, 18.877], [-12.805, -11.936, 18.877], [-11.893, -9.539, 18.877], [-15.539, -19.126, 18.877], [-19.88, -14.732, 18.877], [-18.969, -12.335, 18.877], [-18.057, -9.938, 18.877], [-17.146, -7.542, 18.877], [-20.792, -17.129, 18.877], [-19.023, -16.43, 20.794], [-18.111, -14.033, 20.794], [-17.2, -11.636, 20.794], [-16.288, -9.239, 20.794], [-15.377, -6.843, 20.794], [-16.397, -17.429, 20.794], [-15.485, -15.032, 20.794], [-14.574, -12.635, 20.794], [-13.662, -10.238, 20.794], [-12.751, -7.841, 20.794], [-13.77, -18.427, 20.794], [-12.859, -16.03, 20.794], [-11.948, -13.634, 20.794], [-11.036, -11.237, 20.794], [-10.124, -8.84, 20.794]]}, "notes_on_the_results": {"warnings": ["The first layer's atoms have moved sideways against one another by 0.6 Å in rms, so that layer has turned or rearranged under the rest of the film, and the results are for that structure. In PET-MAD this placing takes 4.56 J/m² to part, against a median of 4.22 for all 16.", "By PET-MAD's energies of known phases, these two would react, by 0.43 eV an atom. This is their contact before any new phase has grown."]}, "run_times": ["search of a film's placings with PET-MAD (132 atoms): 95 s on 16 vCPUs (AMD EPYC).", "r²SCAN+rVV10 relaxation of a slab, 5 runs (60 to 132 atoms): 29 to 671 s each on 16 vCPUs (AMD EPYC, Intel Xeon)."]}